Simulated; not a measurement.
{"material": "amorphous Sr₀.₇Si₀.₃O₀.₇₉N₀.₃₄ on GaN", "family": "amorphous insulators on GaN and silicon carbide", "design": {"channel": "GaN", "host": "Sr", "guest": "Si", "share": 0.3, "nitrogen": 0.3}, "what": "one periodic stack of amorphous Sr₀.₇Si₀.₃O₀.₇₉N₀.₃₄ and GaN(0001), with two interfaces", "formula": "Ga120Sr37H18N140O48Si16", "method": "Quenched from the melt with the learned potential PET-MAD, and partly relaxed in r²SCAN with the channel's inner planes held. The barriers use this stack's line-up, HSE06 edges for the channel, and dielectric-dependent PBE0 edges for the vibrating glass. The channel is two mirrored halves, whose backs are capped with hydrogen and face each other across a gap.", "check_against_measurements": {"summary": "Barriers for holes were compared with 18 photoemission values from three groups, mostly of simple oxides on GaN. A change of insulator within one group's values was 0.63 eV off, against 1.03 eV for predicting no change, but among the metal oxides alone it was hardly better than predicting no change. Barriers for electrons failed the same check (1.6 eV off, no better than no change), and oxynitrides, the interface's own dipole and the other properties are unchecked.", "properties": {"barrier for holes": {"bar": "missed, with an error in a change of 0.63 eV, where 0.5 was allowed and predicting no change gives 1.03", "least_change_taken_as_resolved": "0.65 eV"}}, "failed": {"barrier for electrons": "an error in a change of 1.63 eV, against a bar of 0.50 and 1.60 for predicting no change"}}, "known_limit": "Against 12 measured cases on GaN and SiC, ten of this method's conduction edges were within about 0.8 eV, as often high as low. MgO's was about 3 eV too low, and that of an oxide of Al and Ti 1.5 eV too high. So a change in the barrier for electrons between insulators was no better than predicting none.", "caveats": ["By our own rule, a cell is partly crystallised if its cations' strongest Bragg peak is over half a perfect crystal's. Glassy ones have 0.15 to 0.4 of it, and some lie between.", "The hybrid's gaps of these glasses can miss those of real films by about 2 eV either way. Silica's is 9.9 eV against a measured 8.9 (Afanas'ev and Stesmans, 2000), and MgO's barriers on GaN are 2.3 eV for holes and 0.1 for electrons, against a measured 1.2 and 2.8 (Supardan and colleagues, 2019)."], "quench_ps": 13.8, "partly_crystallised": false, "strongest_bragg_peak_of_the_cations": 0.165, "barriers_ev": {"electrons": 1.091, "holes": -0.293}, "r2scan_gap_at_one_k_point_ev": 1.221, "largest_force_left_ev_angstrom": 0.079, "structure_from_learned_potential": {"lattice_angstrom": [[9.567, 5.524, 0.0], [-9.567, 5.524, 0.0], [0.0, 0.0, 50.311]], "sites_fractional": [["Ga", 0.0066, 0.5015, 0.5616], ["Ga", 0.1648, 0.8407, 0.5583], ["Ga", 0.9938, 0.9913, 0.5596], ["Ga", 0.1833, 0.3328, 0.5573], ["Ga", 0.3325, 0.6702, 0.5476], ["Ga", 0.3317, 0.1871, 0.5533], ["Ga", 0.4808, 0.4805, 0.557], ["Ga", 0.6466, 0.8139, 0.5601], ["Ga", 0.4934, 0.0044, 0.5588], ["Ga", 0.667, 0.3442, 0.559], ["Ga", 0.8323, 0.6656, 0.5587], ["Ga", 0.8389, 0.1658, 0.5596], ["N", 0.165, 0.671, 0.545], ["N", 0.331, 0.0108, 0.545], ["N", 0.1509, 0.1554, 0.5433], ["N", 0.3327, 0.5053, 0.5419], ["N", 0.4987, 0.8403, 0.5442], ["N", 0.506, 0.3353, 0.5417], ["N", 0.6572, 0.6533, 0.5465], ["N", 0.823, 0.9876, 0.5478], ["N", 0.6695, 0.1713, 0.5476], ["N", 0.8409, 0.5025, 0.5464], ["N", 0.9945, 0.831, 0.5444], ["N", 0.0093, 0.3345, 0.547], ["Ga", 0.1626, 0.6666, 0.5055], ["Ga", 0.3331, 0.0008, 0.5062], ["Ga", 0.1632, 0.1641, 0.5051], ["Ga", 0.3334, 0.4984, 0.5038], ["Ga", 0.5035, 0.8373, 0.5051], ["Ga", 0.5021, 0.3339, 0.5043], ["Ga", 0.666, 0.6648, 0.507], ["Ga", 0.8326, 0.9984, 0.5076], ["Ga", 0.6675, 0.1682, 0.5075], ["Ga", 0.8344, 0.5005, 0.5072], ["Ga", 0.999, 0.8336, 0.5062], ["Ga", 0.0012, 0.3338, 0.5074], ["N", 0.0, 0.5, 0.4933], ["N", 0.1667, 0.8333, 0.4933], ["N", 0.0, 0.0, 0.4933], ["N", 0.1667, 0.3333, 0.4933], ["N", 0.3333, 0.6667, 0.4933], ["N", 0.3333, 0.1667, 0.4933], ["N", 0.5, 0.5, 0.4933], ["N", 0.6667, 0.8333, 0.4933], ["N", 0.5, 0.0, 0.4933], ["N", 0.6667, 0.3333, 0.4933], ["N", 0.8333, 0.6667, 0.4933], ["N", 0.8333, 0.1667, 0.4933], ["Ga", 0.0, 0.5, 0.4544], ["Ga", 0.1667, 0.8333, 0.4544], ["Ga", 0.0, 0.0, 0.4544], ["Ga", 0.1667, 0.3333, 0.4544], ["Ga", 0.3333, 0.6667, 0.4544], ["Ga", 0.3333, 0.1667, 0.4544], ["Ga", 0.5, 0.5, 0.4544], ["Ga", 0.6667, 0.8333, 0.4544], ["Ga", 0.5, 0.0, 0.4544], ["Ga", 0.6667, 0.3333, 0.4544], ["Ga", 0.8333, 0.6667, 0.4544], ["Ga", 0.8333, 0.1667, 0.4544], ["N", 0.1667, 0.6667, 0.4417], ["N", 0.3333, 1.0, 0.4417], ["N", 0.1667, 0.1667, 0.4417], ["N", 0.3333, 0.5, 0.4417], ["N", 0.5, 0.8333, 0.4417], ["N", 0.5, 0.3333, 0.4417], ["N", 0.6667, 0.6667, 0.4417], ["N", 0.8333, 1.0, 0.4417], ["N", 0.6667, 0.1667, 0.4417], ["N", 0.8333, 0.5, 0.4417], ["N", 0.0, 0.8333, 0.4417], ["N", 1.0, 0.3333, 0.4417], ["Ga", 0.1667, 0.6667, 0.4028], ["Ga", 0.3333, 1.0, 0.4028], ["Ga", 0.1667, 0.1667, 0.4028], ["Ga", 0.3333, 0.5, 0.4028], ["Ga", 0.5, 0.8333, 0.4028], ["Ga", 0.5, 0.3333, 0.4028], ["Ga", 0.6667, 0.6667, 0.4028], ["Ga", 0.8333, 1.0, 0.4028], ["Ga", 0.6667, 0.1667, 0.4028], ["Ga", 0.8333, 0.5, 0.4028], ["Ga", 0.0, 0.8333, 0.4028], ["Ga", 1.0, 0.3333, 0.4028], ["N", 0.0, 0.5, 0.3901], ["N", 0.1667, 0.8333, 0.3901], ["N", 0.0, 0.0, 0.3901], ["N", 0.1667, 0.3333, 0.3901], ["N", 0.3333, 0.6667, 0.3901], ["N", 0.3333, 0.1667, 0.3901], ["N", 0.5, 0.5, 0.3901], ["N", 0.6667, 0.8333, 0.3901], ["N", 0.5, 0.0, 0.3901], ["N", 0.6667, 0.3333, 0.3901], ["N", 0.8333, 0.6667, 0.3901], ["N", 0.8333, 0.1667, 0.3901], ["Ga", 0.0, 0.5, 0.3512], ["Ga", 0.1667, 0.8333, 0.3512], ["Ga", 0.0, 0.0, 0.3512], ["Ga", 0.1667, 0.3333, 0.3512], ["Ga", 0.3333, 0.6667, 0.3512], ["Ga", 0.3333, 0.1667, 0.3512], ["Ga", 0.5, 0.5, 0.3512], ["Ga", 0.6667, 0.8333, 0.3512], ["Ga", 0.5, 0.0, 0.3512], ["Ga", 0.6667, 0.3333, 0.3512], ["Ga", 0.8333, 0.6667, 0.3512], ["Ga", 0.8333, 0.1667, 0.3512], ["N", 0.1667, 0.6667, 0.3385], ["N", 0.3333, 1.0, 0.3385], ["N", 0.1667, 0.1667, 0.3385], ["N", 0.3333, 0.5, 0.3385], ["N", 0.5, 0.8333, 0.3385], ["N", 0.5, 0.3333, 0.3385], ["N", 0.6667, 0.6667, 0.3385], ["N", 0.8333, 1.0, 0.3385], ["N", 0.6667, 0.1667, 0.3385], ["N", 0.8333, 0.5, 0.3385], ["N", 0.0, 0.8333, 0.3385], ["N", 1.0, 0.3333, 0.3385], ["H", 0.3333, 1.0, 0.3182], ["H", 0.1667, 0.1667, 0.3182], ["H", 0.3333, 0.5, 0.3182], ["H", 0.5, 0.8333, 0.3182], ["H", 0.6667, 0.6667, 0.3182], ["H", 0.6667, 0.1667, 0.3182], ["H", 0.8333, 0.5, 0.3182], ["H", 0.0, 0.8333, 0.3182], ["H", 1.0, 0.3333, 0.3182], ["Ga", 0.0048, 0.5013, 0.0096], ["Ga", 0.1792, 0.8241, 0.9978], ["Ga", 0.0045, 0.0049, 0.9935], ["Ga", 0.1746, 0.3334, 0.9999], ["Ga", 0.3244, 0.6881, 0.9991], ["Ga", 0.3318, 0.1593, 0.9985], ["Ga", 0.5029, 0.5066, 0.0057], ["Ga", 0.6583, 0.8236, 0.9969], ["Ga", 0.5171, 0.0112, 0.9968], ["Ga", 0.6704, 0.3377, 0.0028], ["Ga", 0.8353, 0.6718, 0.9983], ["Ga", 0.84, 0.1694, 0.0007], ["N", 0.1633, 0.6659, 0.0182], ["N", 0.3421, 0.9988, 0.0116], ["N", 0.1675, 0.1655, 0.0127], ["N", 0.3354, 0.5122, 0.0106], ["N", 0.5027, 0.8389, 0.0119], ["N", 0.4994, 0.3351, 0.0124], ["N", 0.6725, 0.6684, 0.014], ["N", 0.8324, 0.9957, 0.01], ["N", 0.6761, 0.1739, 0.0141], ["N", 0.838, 0.507, 0.0132], ["N", 0.0091, 0.837, 0.0087], ["N", 0.0083, 0.3341, 0.0133], ["Ga", 0.1685, 0.6691, 0.0549], ["Ga", 0.3351, 0.9994, 0.0504], ["Ga", 0.166, 0.1647, 0.0509], ["Ga", 0.3317, 0.5021, 0.0514], ["Ga", 0.5012, 0.8351, 0.0506], ["Ga", 0.4984, 0.3314, 0.0521], ["Ga", 0.6691, 0.669, 0.0524], ["Ga", 0.8338, 0.998, 0.0499], ["Ga", 0.6667, 0.1655, 0.052], ["Ga", 0.8323, 0.5019, 0.0527], ["Ga", 0.003, 0.8354, 0.0494], ["Ga", 0.0007, 0.3307, 0.0528], ["N", 0.0, 0.5, 0.0643], ["N", 0.1667, 0.8333, 0.0643], ["N", 0.0, 0.0, 0.0643], ["N", 0.1667, 0.3333, 0.0643], ["N", 0.3333, 0.6667, 0.0643], ["N", 0.3333, 0.1667, 0.0643], ["N", 0.5, 0.5, 0.0643], ["N", 0.6667, 0.8333, 0.0643], ["N", 0.5, 0.0, 0.0643], ["N", 0.6667, 0.3333, 0.0643], ["N", 0.8333, 0.6667, 0.0643], ["N", 0.8333, 0.1667, 0.0643], ["Ga", 0.0, 0.5, 0.1032], ["Ga", 0.1667, 0.8333, 0.1032], ["Ga", 0.0, 0.0, 0.1032], ["Ga", 0.1667, 0.3333, 0.1032], ["Ga", 0.3333, 0.6667, 0.1032], ["Ga", 0.3333, 0.1667, 0.1032], ["Ga", 0.5, 0.5, 0.1032], ["Ga", 0.6667, 0.8333, 0.1032], ["Ga", 0.5, 0.0, 0.1032], ["Ga", 0.6667, 0.3333, 0.1032], ["Ga", 0.8333, 0.6667, 0.1032], ["Ga", 0.8333, 0.1667, 0.1032], ["N", 0.1667, 0.6667, 0.116], ["N", 0.3333, 1.0, 0.116], ["N", 0.1667, 0.1667, 0.116], ["N", 0.3333, 0.5, 0.116], ["N", 0.5, 0.8333, 0.116], ["N", 0.5, 0.3333, 0.116], ["N", 0.6667, 0.6667, 0.116], ["N", 0.8333, 1.0, 0.116], ["N", 0.6667, 0.1667, 0.116], ["N", 0.8333, 0.5, 0.116], ["N", 0.0, 0.8333, 0.116], ["N", 1.0, 0.3333, 0.116], ["Ga", 0.1667, 0.6667, 0.1549], ["Ga", 0.3333, 1.0, 0.1549], ["Ga", 0.1667, 0.1667, 0.1549], ["Ga", 0.3333, 0.5, 0.1549], ["Ga", 0.5, 0.8333, 0.1549], ["Ga", 0.5, 0.3333, 0.1549], ["Ga", 0.6667, 0.6667, 0.1549], ["Ga", 0.8333, 1.0, 0.1549], ["Ga", 0.6667, 0.1667, 0.1549], ["Ga", 0.8333, 0.5, 0.1549], ["Ga", 0.0, 0.8333, 0.1549], ["Ga", 1.0, 0.3333, 0.1549], ["N", 0.0, 0.5, 0.1676], ["N", 0.1667, 0.8333, 0.1676], ["N", 0.0, 0.0, 0.1676], ["N", 0.1667, 0.3333, 0.1676], ["N", 0.3333, 0.6667, 0.1676], ["N", 0.3333, 0.1667, 0.1676], ["N", 0.5, 0.5, 0.1676], ["N", 0.6667, 0.8333, 0.1676], ["N", 0.5, 0.0, 0.1676], ["N", 0.6667, 0.3333, 0.1676], ["N", 0.8333, 0.6667, 0.1676], ["N", 0.8333, 0.1667, 0.1676], ["Ga", 0.0, 0.5, 0.2065], ["Ga", 0.1667, 0.8333, 0.2065], ["Ga", 0.0, 0.0, 0.2065], ["Ga", 0.1667, 0.3333, 0.2065], ["Ga", 0.3333, 0.6667, 0.2065], ["Ga", 0.3333, 0.1667, 0.2065], ["Ga", 0.5, 0.5, 0.2065], ["Ga", 0.6667, 0.8333, 0.2065], ["Ga", 0.5, 0.0, 0.2065], ["Ga", 0.6667, 0.3333, 0.2065], ["Ga", 0.8333, 0.6667, 0.2065], ["Ga", 0.8333, 0.1667, 0.2065], ["N", 0.1667, 0.6667, 0.2192], ["N", 0.3333, 1.0, 0.2192], ["N", 0.1667, 0.1667, 0.2192], ["N", 0.3333, 0.5, 0.2192], ["N", 0.5, 0.8333, 0.2192], ["N", 0.5, 0.3333, 0.2192], ["N", 0.6667, 0.6667, 0.2192], ["N", 0.8333, 1.0, 0.2192], ["N", 0.6667, 0.1667, 0.2192], ["N", 0.8333, 0.5, 0.2192], ["N", 0.0, 0.8333, 0.2192], ["N", 1.0, 0.3333, 0.2192], ["H", 0.3333, 1.0, 0.2395], ["H", 0.1667, 0.1667, 0.2395], ["H", 0.3333, 0.5, 0.2395], ["H", 0.5, 0.8333, 0.2395], ["H", 0.6667, 0.6667, 0.2395], ["H", 0.6667, 0.1667, 0.2395], ["H", 0.8333, 0.5, 0.2395], ["H", 0.0, 0.8333, 0.2395], ["H", 1.0, 0.3333, 0.2395], ["Sr", 0.687, 0.234, 0.8792], ["Si", 0.1904, 0.1791, 0.9509], ["O", 0.9566, 0.5975, 0.6804], ["O", 0.2837, 0.5678, 0.697], ["N", 0.3301, 0.3349, 0.5826], ["O", 0.2164, 0.8781, 0.8155], ["Sr", 0.0277, 0.9269, 0.9112], ["O", 0.7737, 0.7775, 0.9175], ["N", 0.0174, 0.0853, 0.8742], ["O", 0.4401, 0.1326, 0.8951], ["O", 0.582, 0.756, 0.5943], ["N", 0.5771, 0.0572, 0.9602], ["Sr", 0.421, 0.667, 0.7382], ["Sr", 0.3543, 0.5705, 0.9433], ["Sr", 0.1814, 0.662, 0.8837], ["N", 0.8493, 0.048, 0.8348], ["O", 0.1516, 0.4587, 0.815], ["Sr", 0.3039, 0.7483, 0.6114], ["Si", 0.0821, 0.7551, 0.6686], ["Si", 0.2954, 0.5033, 0.83], ["O", 0.147, 0.5123, 0.9197], ["Sr", 0.0928, 0.9477, 0.7875], ["N", 0.6916, 0.2665, 0.7824], ["Sr", 0.7438, 0.9727, 0.9357], ["O", 0.8718, 0.0099, 0.7601], ["O", 0.7575, 0.2759, 0.9238], ["Sr", 0.7953, 0.7063, 0.6834], ["Sr", 0.0495, 0.0361, 0.6636], ["Si", 0.7921, 0.1752, 0.6638], ["N", 0.1096, 0.8742, 0.6931], ["Sr", 0.1611, 0.0577, 0.7273], ["O", 0.4146, 0.2251, 0.8047], ["Si", 0.3868, 0.9893, 0.8767], ["Sr", 0.4709, 0.0454, 0.8043], ["O", 0.2414, 0.2658, 0.7754], ["O", 0.3025, 0.1466, 0.6519], ["O", 0.7266, 0.4334, 0.8524], ["Sr", 0.372, 0.3528, 0.6778], ["O", 0.2339, 0.7184, 0.7476], ["Sr", 0.274, 0.2026, 0.8707], ["O", 0.0069, 0.6971, 0.9066], ["N", 0.1578, 0.844, 0.5948], ["N", 0.3739, 0.4135, 0.8256], ["N", 0.6153, 0.7556, 0.9619], ["Si", 0.011, 0.8244, 0.6083], ["O", 0.4057, 0.8735, 0.8945], ["O", 0.0504, 0.6664, 0.8451], ["O", 0.7813, 0.4465, 0.7383], ["N", 0.0209, 0.0469, 0.9562], ["O", 0.9374, 0.8241, 0.7476], ["Si", 0.8881, 0.1229, 0.8662], ["Si", 0.7148, 0.2187, 0.9541], ["O", 0.859, 0.2212, 0.9644], ["Si", 0.691, 0.6789, 0.9436], ["O", 0.4642, 0.8701, 0.7719], ["O", 0.4578, 0.9125, 0.7214], ["Si", 0.2861, 0.258, 0.8064], ["Sr", 0.8384, 0.6542, 0.8742], ["Sr", 0.992, 0.2124, 0.7905], ["O", 0.6571, 0.0412, 0.6499], ["Sr", 0.6938, 0.076, 0.7451], ["Sr", 0.8514, 0.5236, 0.6278], ["Sr", 0.7754, 0.9401, 0.6186], ["O", 0.8557, 0.1661, 0.5958], ["Si", 0.8172, 0.8638, 0.7447], ["O", 0.358, 0.6441, 0.8464], ["Sr", 0.0195, 0.2784, 0.9184], ["N", 0.3177, 0.147, 0.9617], ["Si", 0.1171, 0.8394, 0.8423], ["Si", 0.2711, 0.6135, 0.6668], ["O", 0.2217, 0.2193, 0.9189], ["Sr", 0.6046, 0.8779, 0.6851], ["Sr", 0.9168, 0.4254, 0.8304], ["O", 0.6969, 0.3469, 0.9666], ["O", 0.0365, 0.5092, 0.5975], ["Sr", 0.5083, 0.3046, 0.9324], ["N", 0.0026, 0.7874, 0.6414], ["O", 0.4595, 0.2388, 0.7077], ["O", 0.785, 0.8783, 0.6625], ["O", 0.4636, 0.9918, 0.5948], ["N", 0.3132, 0.5414, 0.6425], ["N", 0.2323, 0.7402, 0.6613], ["N", 0.2427, 0.7391, 0.9688], ["Sr", 0.4821, 0.2607, 0.754], ["O", 0.5588, 0.5337, 0.9323], ["O", 0.9459, 0.199, 0.6566], ["Sr", 0.3083, 0.0988, 0.6088], ["O", 0.1465, 0.2156, 0.7], ["Sr", 0.3706, 0.0186, 0.6836], ["O", 0.9249, 0.3201, 0.7521], ["O", 0.9321, 0.2894, 0.8682], ["O", 0.8563, 0.7009, 0.5956], ["O", 0.7559, 0.0465, 0.8876], ["Sr", 0.6275, 0.4358, 0.8125], ["Sr", 0.9778, 0.5645, 0.943], ["N", 0.219, 0.9347, 0.8687], ["N", 0.9725, 0.8583, 0.8372], ["Sr", 0.6626, 0.1831, 0.6118], ["Sr", 0.1815, 0.6735, 0.7945], ["O", 0.2054, 0.3313, 0.9633], ["N", 0.3125, 0.0015, 0.7576], ["O", 0.0083, 0.9755, 0.5992], ["O", 0.9363, 0.5264, 0.7833], ["O", 0.5024, 0.0315, 0.8524], ["Sr", 0.0157, 0.67, 0.7285], ["Si", 0.3611, 0.8872, 0.7489], ["Sr", 0.5836, 0.8689, 0.8591], ["Sr", 0.032, 0.3324, 0.7059], ["Sr", 0.0797, 0.3413, 0.6183], ["Sr", 0.3502, 0.9458, 0.939], ["O", 0.8059, 0.6533, 0.9615], ["O", 0.7656, 0.1607, 0.6963], ["Sr", 0.5264, 0.5365, 0.6193], ["Sr", 0.6999, 0.3722, 0.6922], ["Si", 0.9944, 0.0229, 0.8409], ["N", 0.1378, 0.1379, 0.8219], ["Si", 0.8306, 0.389, 0.7645], ["N", 0.6771, 0.7881, 0.7266], ["O", 0.7862, 0.311, 0.6528], ["O", 0.6473, 0.3754, 0.5945], ["O", 0.6273, 0.5024, 0.6604]]}, "structure_after_r2scan": {"lattice_angstrom": [[9.567, 5.524, 0.0], [-9.567, 5.524, 0.0], [0.0, 0.0, 50.311]], "sites_fractional": [["Ga", 0.0055, 0.5012, 0.5614], ["Ga", 0.1639, 0.8413, 0.5584], ["Ga", 0.9928, 0.9908, 0.5596], ["Ga", 0.1832, 0.3322, 0.5577], ["Ga", 0.3328, 0.6702, 0.5483], ["Ga", 0.3309, 0.187, 0.5539], ["Ga", 0.4811, 0.4806, 0.5574], ["Ga", 0.6464, 0.8134, 0.5599], ["Ga", 0.4919, 0.0025, 0.5589], ["Ga", 0.6657, 0.3433, 0.5588], ["Ga", 0.8318, 0.6654, 0.5584], ["Ga", 0.8385, 0.1649, 0.5595], ["N", 0.1652, 0.6713, 0.5451], ["N", 0.3309, 0.0109, 0.545], ["N", 0.1504, 0.1552, 0.5434], ["N", 0.3325, 0.505, 0.5422], ["N", 0.4986, 0.8397, 0.5441], ["N", 0.5047, 0.335, 0.5417], ["N", 0.6572, 0.6533, 0.5463], ["N", 0.8226, 0.9872, 0.5475], ["N", 0.6688, 0.1704, 0.5475], ["N", 0.8399, 0.5021, 0.5462], ["N", 0.9938, 0.831, 0.5442], ["N", 0.0088, 0.3344, 0.547], ["Ga", 0.1629, 0.6668, 0.5058], ["Ga", 0.3332, 0.0013, 0.5064], ["Ga", 0.1632, 0.1641, 0.5053], ["Ga", 0.3334, 0.4986, 0.5041], ["Ga", 0.5032, 0.8373, 0.5052], ["Ga", 0.5018, 0.3338, 0.5045], ["Ga", 0.6658, 0.6646, 0.5071], ["Ga", 0.8325, 0.9981, 0.5077], ["Ga", 0.6673, 0.168, 0.5077], ["Ga", 0.8344, 0.5005, 0.5072], ["Ga", 0.9989, 0.8337, 0.5062], ["Ga", 0.0015, 0.3338, 0.5075], ["N", 0.0, 0.5, 0.4933], ["N", 0.1667, 0.8333, 0.4933], ["N", 0.0, 0.0, 0.4933], ["N", 0.1667, 0.3333, 0.4933], ["N", 0.3333, 0.6667, 0.4933], ["N", 0.3333, 0.1667, 0.4933], ["N", 0.5, 0.5, 0.4933], ["N", 0.6667, 0.8333, 0.4933], ["N", 0.5, 0.0, 0.4933], ["N", 0.6667, 0.3333, 0.4933], ["N", 0.8333, 0.6667, 0.4933], ["N", 0.8333, 0.1667, 0.4933], ["Ga", 0.0, 0.5, 0.4544], ["Ga", 0.1667, 0.8333, 0.4544], ["Ga", 0.0, 0.0, 0.4544], ["Ga", 0.1667, 0.3333, 0.4544], ["Ga", 0.3333, 0.6667, 0.4544], ["Ga", 0.3333, 0.1667, 0.4544], ["Ga", 0.5, 0.5, 0.4544], ["Ga", 0.6667, 0.8333, 0.4544], ["Ga", 0.5, 0.0, 0.4544], ["Ga", 0.6667, 0.3333, 0.4544], ["Ga", 0.8333, 0.6667, 0.4544], ["Ga", 0.8333, 0.1667, 0.4544], ["N", 0.1667, 0.6667, 0.4417], ["N", 0.3333, 1.0, 0.4417], ["N", 0.1667, 0.1667, 0.4417], ["N", 0.3333, 0.5, 0.4417], ["N", 0.5, 0.8333, 0.4417], ["N", 0.5, 0.3333, 0.4417], ["N", 0.6667, 0.6667, 0.4417], ["N", 0.8333, 1.0, 0.4417], ["N", 0.6667, 0.1667, 0.4417], ["N", 0.8333, 0.5, 0.4417], ["N", 0.0, 0.8333, 0.4417], ["N", 1.0, 0.3333, 0.4417], ["Ga", 0.1667, 0.6667, 0.4028], ["Ga", 0.3333, 1.0, 0.4028], ["Ga", 0.1667, 0.1667, 0.4028], ["Ga", 0.3333, 0.5, 0.4028], ["Ga", 0.5, 0.8333, 0.4028], ["Ga", 0.5, 0.3333, 0.4028], ["Ga", 0.6667, 0.6667, 0.4028], ["Ga", 0.8333, 1.0, 0.4028], ["Ga", 0.6667, 0.1667, 0.4028], ["Ga", 0.8333, 0.5, 0.4028], ["Ga", 0.0, 0.8333, 0.4028], ["Ga", 1.0, 0.3333, 0.4028], ["N", 0.0, 0.5, 0.3901], ["N", 0.1667, 0.8333, 0.3901], ["N", 0.0, 0.0, 0.3901], ["N", 0.1667, 0.3333, 0.3901], ["N", 0.3333, 0.6667, 0.3901], ["N", 0.3333, 0.1667, 0.3901], ["N", 0.5, 0.5, 0.3901], ["N", 0.6667, 0.8333, 0.3901], ["N", 0.5, 0.0, 0.3901], ["N", 0.6667, 0.3333, 0.3901], ["N", 0.8333, 0.6667, 0.3901], ["N", 0.8333, 0.1667, 0.3901], ["Ga", 0.0, 0.5, 0.3512], ["Ga", 0.1667, 0.8333, 0.3512], ["Ga", 0.0, 0.0, 0.3512], ["Ga", 0.1667, 0.3333, 0.3512], ["Ga", 0.3333, 0.6667, 0.3512], ["Ga", 0.3333, 0.1667, 0.3512], ["Ga", 0.5, 0.5, 0.3512], ["Ga", 0.6667, 0.8333, 0.3512], ["Ga", 0.5, 0.0, 0.3512], ["Ga", 0.6667, 0.3333, 0.3512], ["Ga", 0.8333, 0.6667, 0.3512], ["Ga", 0.8333, 0.1667, 0.3512], ["N", 0.1667, 0.6667, 0.3385], ["N", 0.3333, 1.0, 0.3385], ["N", 0.1667, 0.1667, 0.3385], ["N", 0.3333, 0.5, 0.3385], ["N", 0.5, 0.8333, 0.3385], ["N", 0.5, 0.3333, 0.3385], ["N", 0.6667, 0.6667, 0.3385], ["N", 0.8333, 1.0, 0.3385], ["N", 0.6667, 0.1667, 0.3385], ["N", 0.8333, 0.5, 0.3385], ["N", 0.0, 0.8333, 0.3385], ["N", 1.0, 0.3333, 0.3385], ["H", 0.3333, 1.0, 0.3182], ["H", 0.1667, 0.1667, 0.3182], ["H", 0.3333, 0.5, 0.3182], ["H", 0.5, 0.8333, 0.3182], ["H", 0.6667, 0.6667, 0.3182], ["H", 0.6667, 0.1667, 0.3182], ["H", 0.8333, 0.5, 0.3182], ["H", 0.0, 0.8333, 0.3182], ["H", 1.0, 0.3333, 0.3182], ["Ga", 0.0056, 0.5014, 0.0089], ["Ga", 0.1778, 0.8216, 0.9979], ["Ga", 0.0026, 0.0035, 0.9935], ["Ga", 0.1739, 0.3312, 0.9998], ["Ga", 0.3235, 0.6856, 0.9991], ["Ga", 0.3296, 0.1567, 0.9982], ["Ga", 0.5029, 0.5065, 0.005], ["Ga", 0.6567, 0.8214, 0.9972], ["Ga", 0.5156, 0.0094, 0.9969], ["Ga", 0.6691, 0.3363, 0.0025], ["Ga", 0.834, 0.6704, 0.9983], ["Ga", 0.8389, 0.1686, 0.0005], ["N", 0.1634, 0.665, 0.0184], ["N", 0.3409, 0.9971, 0.0117], ["N", 0.1665, 0.1638, 0.0128], ["N", 0.3347, 0.5105, 0.0107], ["N", 0.5016, 0.8374, 0.012], ["N", 0.4984, 0.3343, 0.0122], ["N", 0.6721, 0.6674, 0.0141], ["N", 0.8314, 0.995, 0.0101], ["N", 0.6753, 0.173, 0.0141], ["N", 0.8375, 0.5056, 0.0129], ["N", 0.0078, 0.8356, 0.0088], ["N", 0.0078, 0.3333, 0.0131], ["Ga", 0.1683, 0.669, 0.0549], ["Ga", 0.3349, 0.9991, 0.0503], ["Ga", 0.1658, 0.1645, 0.0509], ["Ga", 0.3318, 0.5021, 0.0512], ["Ga", 0.501, 0.8351, 0.0506], ["Ga", 0.4982, 0.3315, 0.0517], ["Ga", 0.6689, 0.6688, 0.0524], ["Ga", 0.8336, 0.998, 0.0498], ["Ga", 0.6666, 0.1654, 0.0519], ["Ga", 0.8323, 0.5018, 0.0524], ["Ga", 0.0028, 0.8353, 0.0493], ["Ga", 0.0007, 0.3307, 0.0525], ["N", 0.0, 0.5, 0.0643], ["N", 0.1667, 0.8333, 0.0643], ["N", 0.0, 0.0, 0.0643], ["N", 0.1667, 0.3333, 0.0643], ["N", 0.3333, 0.6667, 0.0643], ["N", 0.3333, 0.1667, 0.0643], ["N", 0.5, 0.5, 0.0643], ["N", 0.6667, 0.8333, 0.0643], ["N", 0.5, 0.0, 0.0643], ["N", 0.6667, 0.3333, 0.0643], ["N", 0.8333, 0.6667, 0.0643], ["N", 0.8333, 0.1667, 0.0643], ["Ga", 0.0, 0.5, 0.1032], ["Ga", 0.1667, 0.8333, 0.1032], ["Ga", 0.0, 0.0, 0.1032], ["Ga", 0.1667, 0.3333, 0.1032], ["Ga", 0.3333, 0.6667, 0.1032], ["Ga", 0.3333, 0.1667, 0.1032], ["Ga", 0.5, 0.5, 0.1032], ["Ga", 0.6667, 0.8333, 0.1032], ["Ga", 0.5, 0.0, 0.1032], ["Ga", 0.6667, 0.3333, 0.1032], ["Ga", 0.8333, 0.6667, 0.1032], ["Ga", 0.8333, 0.1667, 0.1032], ["N", 0.1667, 0.6667, 0.116], ["N", 0.3333, 1.0, 0.116], ["N", 0.1667, 0.1667, 0.116], ["N", 0.3333, 0.5, 0.116], ["N", 0.5, 0.8333, 0.116], ["N", 0.5, 0.3333, 0.116], ["N", 0.6667, 0.6667, 0.116], ["N", 0.8333, 1.0, 0.116], ["N", 0.6667, 0.1667, 0.116], ["N", 0.8333, 0.5, 0.116], ["N", 0.0, 0.8333, 0.116], ["N", 1.0, 0.3333, 0.116], ["Ga", 0.1667, 0.6667, 0.1549], ["Ga", 0.3333, 1.0, 0.1549], ["Ga", 0.1667, 0.1667, 0.1549], ["Ga", 0.3333, 0.5, 0.1549], ["Ga", 0.5, 0.8333, 0.1549], ["Ga", 0.5, 0.3333, 0.1549], ["Ga", 0.6667, 0.6667, 0.1549], ["Ga", 0.8333, 1.0, 0.1549], ["Ga", 0.6667, 0.1667, 0.1549], ["Ga", 0.8333, 0.5, 0.1549], ["Ga", 0.0, 0.8333, 0.1549], ["Ga", 1.0, 0.3333, 0.1549], ["N", 0.0, 0.5, 0.1676], ["N", 0.1667, 0.8333, 0.1676], ["N", 0.0, 0.0, 0.1676], ["N", 0.1667, 0.3333, 0.1676], ["N", 0.3333, 0.6667, 0.1676], ["N", 0.3333, 0.1667, 0.1676], ["N", 0.5, 0.5, 0.1676], ["N", 0.6667, 0.8333, 0.1676], ["N", 0.5, 0.0, 0.1676], ["N", 0.6667, 0.3333, 0.1676], ["N", 0.8333, 0.6667, 0.1676], ["N", 0.8333, 0.1667, 0.1676], ["Ga", 0.0, 0.5, 0.2065], ["Ga", 0.1667, 0.8333, 0.2065], ["Ga", 0.0, 0.0, 0.2065], ["Ga", 0.1667, 0.3333, 0.2065], ["Ga", 0.3333, 0.6667, 0.2065], ["Ga", 0.3333, 0.1667, 0.2065], ["Ga", 0.5, 0.5, 0.2065], ["Ga", 0.6667, 0.8333, 0.2065], ["Ga", 0.5, 0.0, 0.2065], ["Ga", 0.6667, 0.3333, 0.2065], ["Ga", 0.8333, 0.6667, 0.2065], ["Ga", 0.8333, 0.1667, 0.2065], ["N", 0.1667, 0.6667, 0.2192], ["N", 0.3333, 1.0, 0.2192], ["N", 0.1667, 0.1667, 0.2192], ["N", 0.3333, 0.5, 0.2192], ["N", 0.5, 0.8333, 0.2192], ["N", 0.5, 0.3333, 0.2192], ["N", 0.6667, 0.6667, 0.2192], ["N", 0.8333, 1.0, 0.2192], ["N", 0.6667, 0.1667, 0.2192], ["N", 0.8333, 0.5, 0.2192], ["N", 0.0, 0.8333, 0.2192], ["N", 1.0, 0.3333, 0.2192], ["H", 0.3333, 1.0, 0.2395], ["H", 0.1667, 0.1667, 0.2395], ["H", 0.3333, 0.5, 0.2395], ["H", 0.5, 0.8333, 0.2395], ["H", 0.6667, 0.6667, 0.2395], ["H", 0.6667, 0.1667, 0.2395], ["H", 0.8333, 0.5, 0.2395], ["H", 0.0, 0.8333, 0.2395], ["H", 1.0, 0.3333, 0.2395], ["Sr", 0.6779, 0.2197, 0.879], ["Si", 0.1859, 0.1737, 0.9507], ["O", 0.943, 0.5932, 0.68], ["O", 0.2595, 0.555, 0.6975], ["N", 0.3293, 0.3344, 0.5829], ["O", 0.2061, 0.8598, 0.816], ["Sr", 0.0197, 0.9156, 0.9118], ["O", 0.7641, 0.7679, 0.9177], ["N", 0.0102, 0.0745, 0.8742], ["O", 0.4312, 0.1164, 0.8954], ["O", 0.5797, 0.7525, 0.5938], ["N", 0.5717, 0.0512, 0.9602], ["Sr", 0.409, 0.6588, 0.7371], ["Sr", 0.3468, 0.5642, 0.943], ["Sr", 0.172, 0.6495, 0.8842], ["N", 0.8365, 0.0284, 0.8351], ["O", 0.1417, 0.4436, 0.816], ["Sr", 0.2884, 0.7422, 0.612], ["Si", 0.069, 0.7521, 0.6691], ["Si", 0.2849, 0.4869, 0.831], ["O", 0.1374, 0.4999, 0.9201], ["Sr", 0.0782, 0.9246, 0.7884], ["N", 0.6789, 0.2569, 0.7827], ["Sr", 0.7359, 0.9648, 0.9358], ["O", 0.8688, 0.0043, 0.7583], ["O", 0.7495, 0.2678, 0.9235], ["Sr", 0.7814, 0.7003, 0.6847], ["Sr", 0.0397, 0.0311, 0.6641], ["Si", 0.7865, 0.1726, 0.6637], ["N", 0.0912, 0.8684, 0.6939], ["Sr", 0.1353, 0.047, 0.7295], ["O", 0.3992, 0.2061, 0.8055], ["Si", 0.3787, 0.9733, 0.877], ["Sr", 0.4614, 0.0316, 0.8048], ["O", 0.2359, 0.2603, 0.7758], ["O", 0.2927, 0.1422, 0.6529], ["O", 0.715, 0.4202, 0.853], ["Sr", 0.3605, 0.346, 0.6789], ["O", 0.2234, 0.7073, 0.7476], ["Sr", 0.2655, 0.1854, 0.8702], ["O", 0.9966, 0.6851, 0.9073], ["N", 0.1559, 0.8477, 0.5947], ["N", 0.3613, 0.3943, 0.827], ["N", 0.6104, 0.7488, 0.9626], ["Si", 0.0076, 0.8243, 0.6082], ["O", 0.3986, 0.8584, 0.895], ["O", 0.0394, 0.6505, 0.8461], ["O", 0.7747, 0.4345, 0.7381], ["N", 0.0155, 0.0423, 0.9561], ["O", 0.9141, 0.8009, 0.7493], ["Si", 0.8787, 0.1087, 0.866], ["Si", 0.7088, 0.2126, 0.9538], ["O", 0.854, 0.2175, 0.9643], ["Si", 0.6847, 0.6715, 0.9441], ["O", 0.4537, 0.8614, 0.7717], ["O", 0.4454, 0.9029, 0.7213], ["Si", 0.2728, 0.242, 0.8068], ["Sr", 0.8286, 0.6423, 0.8743], ["Sr", 0.9827, 0.2005, 0.7908], ["O", 0.6555, 0.039, 0.6489], ["Sr", 0.683, 0.0665, 0.7454], ["Sr", 0.8391, 0.5229, 0.6286], ["Sr", 0.7702, 0.9353, 0.619], ["O", 0.855, 0.1637, 0.5956], ["Si", 0.8039, 0.8522, 0.7447], ["O", 0.3508, 0.629, 0.8472], ["Sr", 0.0121, 0.2655, 0.9171], ["N", 0.3121, 0.1398, 0.9616], ["Si", 0.1077, 0.823, 0.8429], ["Si", 0.2564, 0.6091, 0.6675], ["O", 0.2171, 0.213, 0.9187], ["Sr", 0.5955, 0.879, 0.6849], ["Sr", 0.9062, 0.4145, 0.8303], ["O", 0.6912, 0.3413, 0.9663], ["O", 0.0363, 0.5107, 0.5973], ["Sr", 0.5004, 0.2949, 0.9317], ["N", 0.9978, 0.7877, 0.6411], ["O", 0.4536, 0.2384, 0.7081], ["O", 0.7745, 0.8721, 0.663], ["O", 0.4612, 0.9878, 0.5947], ["N", 0.3021, 0.5404, 0.6429], ["N", 0.2209, 0.7385, 0.6621], ["N", 0.2373, 0.7318, 0.9689], ["Sr", 0.4666, 0.2459, 0.7546], ["O", 0.5524, 0.5253, 0.9332], ["O", 0.9413, 0.1969, 0.6573], ["Sr", 0.3085, 0.0991, 0.6099], ["O", 0.136, 0.2064, 0.7008], ["Sr", 0.3516, 0.0115, 0.686], ["O", 0.9115, 0.3038, 0.7527], ["O", 0.922, 0.2752, 0.8674], ["O", 0.8554, 0.6991, 0.595], ["O", 0.7486, 0.035, 0.8879], ["Sr", 0.6105, 0.4178, 0.8135], ["Sr", 0.9657, 0.5489, 0.9429], ["N", 0.2111, 0.9183, 0.8691], ["N", 0.9644, 0.8437, 0.8382], ["Sr", 0.6612, 0.1799, 0.6114], ["Sr", 0.176, 0.6582, 0.7946], ["O", 0.2038, 0.3264, 0.9634], ["N", 0.2957, 0.9887, 0.7567], ["O", 0.0022, 0.9735, 0.5988], ["O", 0.9311, 0.5141, 0.7831], ["O", 0.494, 0.0152, 0.8527], ["Sr", 0.0053, 0.6606, 0.7289], ["Si", 0.3489, 0.8766, 0.7489], ["Sr", 0.5766, 0.8533, 0.8599], ["Sr", 0.0198, 0.3229, 0.7068], ["Sr", 0.0728, 0.3406, 0.6193], ["Sr", 0.3449, 0.9372, 0.9386], ["O", 0.8021, 0.6492, 0.9617], ["O", 0.7546, 0.1544, 0.696], ["Sr", 0.5113, 0.5336, 0.6204], ["Sr", 0.6911, 0.3661, 0.6922], ["Si", 0.9833, 0.0071, 0.8411], ["N", 0.1228, 0.1196, 0.8211], ["Si", 0.8205, 0.377, 0.7647], ["N", 0.6645, 0.7813, 0.7263], ["O", 0.7816, 0.3084, 0.6525], ["O", 0.6434, 0.3707, 0.5942], ["O", 0.6173, 0.4974, 0.6602]]}, "definitions": "The barrier for holes is the channel's valence edge less the insulator's, and that for electrons is the insulator's conduction edge less the channel's. By our own rule, the glass's valence edge passes over one filled level for every 20 anions, which in oxides usually puts it 0.2 to 0.7 eV under the highest, and with nitrogen can put it further. Its conduction edge passes over up to as many empty levels that are spread over fewer than ten atoms.", "run_times": ["r²SCAN and HSE06 on the channel's crystal (4 atoms): 11 s on 16 vCPUs (Intel Xeon).", "melt, quench and vibrations of the glass with PET-MAD, 6 runs (113 atoms): 2,794 to 3,001 s each on 4 vCPUs (AMD EPYC).", "r²SCAN relaxation of the glass in the DFT code, 6 runs (113 atoms): 117 to 831 s each on 16 vCPUs (AMD EPYC, Intel Xeon).", "levels of the glass in the DFT code, once with HSE06 and twice with dielectric-dependent PBE0, 6 runs (113 atoms): 263 to 908 s each on 16 vCPUs (AMD EPYC, Intel Xeon).", "melt and quench of the insulator on the channel with PET-MAD, 10 runs (289 atoms): 838 to 3,584 s each on 16 vCPUs (AMD EPYC, Intel Xeon).", "r²SCAN relaxation of the stack in the DFT code, 10 runs (379 atoms): 391 to 1,205 s each on 16 vCPUs (AMD EPYC, Intel Xeon)."]}